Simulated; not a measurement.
{"material": "amorphous Y₀.₇Hf₀.₃O₁.₆₅ on monolayer MoSe₂", "family": "amorphous insulators on monolayer channels", "design": {"channel": "MoSe2", "host": "Y", "guest": "Hf", "share": 0.3, "nitrogen": 0}, "what": "one cell of amorphous Y₀.₇Hf₀.₃O₁.₆₅", "formula": "Hf11Y26O61", "method": "Quenched from the melt with the learned potential PET-MAD, which also gave the vibrations, and relaxed with its cell in r²SCAN (our DFT code). The gap with vibrations is from one snapshot, so its difference from the gap at rest is noisy. A gap is at Γ. It passes over one filled level for every 20 anions, and up to as many empty ones that are spread over fewer than ten atoms. The optical permittivity is from r²SCAN in VASP.", "check_against_measurements": {"summary": "This method failed its check, against 20 barriers for holes by photoemission on MoS₂ and WS₂ of one or more layers. A change of insulator was 1.31 eV off (root mean square), where 0.5 was allowed and predicting no change gives 1.28. The values were 1.0 eV off, and the worst, one each of TiO₂ and ZnO, 2.5 eV. Three changes of channel on silica were 0.95 eV off, against 0.57. Six conduction edges by internal photoemission were from 0.4 eV too low to 1.4 eV too high. These figures are from before hydrogen was tethered to the anions in the melt. The channel's gap, which the barrier for electrons subtracts, is unchecked, as are the density, the permittivity and the bonds.", "properties": {}}, "caveats": ["By our own rule, a cell is partly crystallised if its cations' strongest Bragg peak is over half a perfect crystal's. Glassy ones have 0.15 to 0.4 of it, and some lie between.", "The hybrid's gaps of these glasses can miss those of real films by about 2 eV either way. Silica's is 9.9 eV against a measured 8.9 (Afanas'ev and Stesmans, 2000)."], "quench_ps": 13.8, "partly_crystallised": false, "density_g_cm3": 6.262, "optical_permittivity_zz": 3.929, "gap_ev": {"r2scan": 4.299, "hse06": 5.306, "dielectric_dependent_pbe0": 6.087, "dielectric_dependent_pbe0_with_vibrations": 5.716}, "cations": {"Hf": {"anions_around": 5.818, "median_bond_angstrom": 2.096}, "Y": {"anions_around": 6.385, "median_bond_angstrom": 2.294}}, "largest_force_left_ev_angstrom": 0.039, "structure_from_learned_potential": {"lattice_angstrom": [[11.161, 0.0, 0.0], [0.0, 11.161, 0.0], [0.0, 0.0, 11.161]], "sites_fractional": [["O", 0.3036, 0.7481, 0.2031], ["O", 0.2921, 0.5302, 0.4162], ["O", 0.8377, 0.4685, 0.1116], ["O", 0.5984, 0.6716, 0.611], ["Hf", 0.592, 0.2441, 0.8611], ["Y", 0.9957, 0.597, 0.157], ["O", 0.4796, 0.0951, 0.8816], ["Hf", 0.8479, 0.8393, 0.2601], ["Y", 0.1344, 0.4254, 0.3529], ["O", 0.8033, 0.7148, 0.1305], ["O", 0.8115, 0.2065, 0.3908], ["Hf", 0.3548, 0.9076, 0.531], ["O", 0.4705, 0.2036, 0.3488], ["O", 0.4378, 0.0179, 0.1228], ["O", 0.905, 0.5825, 0.8577], ["Hf", 0.6585, 0.7743, 0.4773], ["Y", 0.07, 0.2892, 0.0387], ["O", 0.0903, 0.0359, 0.7022], ["Y", 0.343, 0.6493, 0.0537], ["Y", 0.7716, 0.7624, 0.9313], ["O", 0.8026, 0.6974, 0.3861], ["O", 0.407, 0.9266, 0.7058], ["Y", 0.1503, 0.1902, 0.585], ["O", 0.9522, 0.3429, 0.8908], ["Y", 0.4447, 0.2505, 0.5478], ["Y", 0.3215, 0.3984, 0.8002], ["Y", 0.6374, 0.0917, 0.3688], ["O", 0.3397, 0.9263, 0.352], ["Hf", 0.8, 0.3393, 0.2462], ["O", 0.6908, 0.3033, 0.0058], ["O", 0.8465, 0.064, 0.6345], ["O", 0.2205, 0.2573, 0.9062], ["O", 0.2764, 0.3211, 0.6322], ["Hf", 0.9155, 0.5754, 0.4654], ["Y", 0.7796, 0.1037, 0.0511], ["Y", 0.6075, 0.4873, 0.6672], ["Y", 0.9785, 0.1044, 0.3143], ["O", 0.1459, 0.7779, 0.7402], ["Y", 0.6661, 0.9894, 0.6797], ["O", 0.7261, 0.3641, 0.776], ["O", 0.674, 0.1885, 0.2034], ["Y", 0.1831, 0.6427, 0.579], ["Y", 0.5158, 0.9141, 0.9618], ["Y", 0.7942, 0.2576, 0.5742], ["Y", 0.9788, 0.4513, 0.7101], ["O", 0.9163, 0.4396, 0.3391], ["O", 0.4538, 0.3066, 0.9709], ["O", 0.0661, 0.4755, 0.5325], ["O", 0.5246, 0.4282, 0.4973], ["O", 0.3138, 0.0903, 0.5261], ["O", 0.9723, 0.1034, 0.9779], ["O", 0.9266, 0.2347, 0.1705], ["O", 0.1343, 0.0131, 0.2296], ["O", 0.7718, 0.8499, 0.5901], ["O", 0.0141, 0.7952, 0.1819], ["Y", 0.4753, 0.8496, 0.2392], ["Hf", 0.4649, 0.7344, 0.7378], ["O", 0.2242, 0.009, 0.9717], ["O", 0.9776, 0.2674, 0.6503], ["Y", 0.9359, 0.1386, 0.7935], ["O", 0.7277, 0.117, 0.8402], ["O", 0.6216, 0.1547, 0.5644], ["O", 0.7023, 0.9279, 0.0135], ["O", 0.6146, 0.8257, 0.8061], ["Y", 0.1576, 0.8222, 0.3142], ["O", 0.1094, 0.4383, 0.1584], ["O", 0.5458, 0.6829, 0.3448], ["O", 0.6398, 0.4312, 0.2649], ["O", 0.141, 0.6487, 0.0115], ["O", 0.3049, 0.2331, 0.1505], ["O", 0.5236, 0.7412, 0.0837], ["O", 0.3655, 0.7283, 0.5859], ["O", 0.8112, 0.4689, 0.5764], ["O", 0.1745, 0.8458, 0.5112], ["O", 0.6794, 0.5768, 0.9516], ["O", 0.9784, 0.6807, 0.6019], ["Hf", 0.4585, 0.5298, 0.364], ["Y", 0.2937, 0.111, 0.3021], ["O", 0.8822, 0.9946, 0.1786], ["O", 0.4469, 0.5596, 0.7791], ["O", 0.4985, 0.3208, 0.7273], ["O", 0.0611, 0.6315, 0.3494], ["Y", 0.6487, 0.596, 0.1473], ["O", 0.9538, 0.9188, 0.3978], ["Y", 0.5099, 0.3052, 0.1673], ["Hf", 0.7958, 0.4395, 0.9354], ["Y", 0.0514, 0.9446, 0.0558], ["Hf", 0.0627, 0.677, 0.8587], ["O", 0.1531, 0.5338, 0.7668], ["O", 0.5426, 0.9159, 0.5012], ["O", 0.1326, 0.2202, 0.3885], ["O", 0.678, 0.8986, 0.3116], ["Hf", 0.3398, 0.1495, 0.9965], ["O", 0.9626, 0.8245, 0.9102], ["O", 0.369, 0.7798, 0.8921], ["Y", 0.9729, 0.8854, 0.5921], ["Y", 0.2372, 0.9325, 0.7972], ["O", 0.4375, 0.5014, 0.1835]]}, "structure_after_r2scan": {"lattice_angstrom": [[10.874, -0.064, 0.124], [-0.064, 10.954, 0.314], [0.124, 0.314, 11.7]], "sites_fractional": [["O", 0.2976, 0.7564, 0.1974], ["O", 0.3014, 0.5094, 0.4168], ["O", 0.8276, 0.4717, 0.1195], ["O", 0.5966, 0.6774, 0.6123], ["Hf", 0.5976, 0.2437, 0.8535], ["Y", 0.997, 0.5953, 0.1607], ["O", 0.4725, 0.0953, 0.8764], ["Hf", 0.8487, 0.8333, 0.2635], ["Y", 0.1356, 0.426, 0.3532], ["O", 0.8039, 0.7273, 0.1299], ["O", 0.81, 0.2028, 0.3974], ["Hf", 0.3491, 0.9074, 0.5305], ["O", 0.4631, 0.2192, 0.3524], ["O", 0.4553, 0.0197, 0.1091], ["O", 0.8941, 0.6093, 0.8512], ["Hf", 0.6511, 0.7712, 0.4691], ["Y", 0.0694, 0.2989, 0.0422], ["O", 0.1025, 0.0392, 0.7045], ["Y", 0.3391, 0.6513, 0.0607], ["Y", 0.7793, 0.7693, 0.9332], ["O", 0.7976, 0.6864, 0.3843], ["O", 0.4159, 0.9269, 0.6952], ["Y", 0.1345, 0.2042, 0.5889], ["O", 0.9619, 0.3878, 0.9133], ["Y", 0.4413, 0.2501, 0.5522], ["Y", 0.32, 0.3929, 0.8025], ["Y", 0.6284, 0.0933, 0.3741], ["O", 0.3446, 0.9313, 0.3547], ["Hf", 0.7979, 0.3397, 0.2568], ["O", 0.6991, 0.2887, 0.9957], ["O", 0.8652, 0.0452, 0.6225], ["O", 0.2201, 0.2602, 0.9212], ["O", 0.2754, 0.3149, 0.6449], ["Hf", 0.9156, 0.5642, 0.4651], ["Y", 0.7815, 0.1122, 0.0682], ["Y", 0.6115, 0.4871, 0.6603], ["Y", 0.9757, 0.101, 0.3154], ["O", 0.1415, 0.7853, 0.7321], ["Y", 0.6585, 0.9744, 0.6637], ["O", 0.7288, 0.3953, 0.7915], ["O", 0.6718, 0.1954, 0.2109], ["Y", 0.184, 0.6297, 0.5813], ["Y", 0.5213, 0.9138, 0.9548], ["Y", 0.7953, 0.2368, 0.5835], ["Y", 0.9593, 0.4545, 0.7181], ["O", 0.9182, 0.4419, 0.3371], ["O", 0.4589, 0.3047, 0.9671], ["O", 0.0624, 0.4525, 0.5362], ["O", 0.5343, 0.4268, 0.501], ["O", 0.303, 0.0912, 0.5246], ["O", 0.968, 0.1156, 0.9789], ["O", 0.924, 0.2375, 0.1762], ["O", 0.1367, 0.0213, 0.2271], ["O", 0.7712, 0.8466, 0.5666], ["O", 0.0187, 0.7934, 0.1848], ["Y", 0.4724, 0.8549, 0.2317], ["Hf", 0.4655, 0.731, 0.7401], ["O", 0.23, 0.0015, 0.9702], ["O", 0.9652, 0.2602, 0.6886], ["Y", 0.9337, 0.0935, 0.7967], ["O", 0.7227, 0.1322, 0.7809], ["O", 0.616, 0.1465, 0.5557], ["O", 0.7156, 0.9511, 0.9846], ["O", 0.6214, 0.8224, 0.8049], ["Y", 0.1571, 0.8232, 0.3157], ["O", 0.1177, 0.4406, 0.1658], ["O", 0.5388, 0.6791, 0.3442], ["O", 0.6336, 0.431, 0.2727], ["O", 0.1368, 0.6478, 0.0079], ["O", 0.3129, 0.2273, 0.1519], ["O", 0.5238, 0.7519, 0.0839], ["O", 0.361, 0.7262, 0.5975], ["O", 0.8055, 0.4528, 0.5732], ["O", 0.1727, 0.8346, 0.5043], ["O", 0.6759, 0.5885, 0.9685], ["O", 0.9762, 0.6647, 0.5949], ["Hf", 0.4713, 0.5115, 0.3591], ["Y", 0.286, 0.1211, 0.3155], ["O", 0.8832, 0.994, 0.1828], ["O", 0.4491, 0.553, 0.7795], ["O", 0.5049, 0.3162, 0.7225], ["O", 0.0661, 0.6272, 0.3542], ["Y", 0.6478, 0.6013, 0.1503], ["O", 0.9596, 0.9072, 0.3905], ["Y", 0.5044, 0.3078, 0.1598], ["Hf", 0.791, 0.4493, 0.9453], ["Y", 0.0544, 0.9499, 0.0604], ["Hf", 0.0663, 0.6794, 0.8566], ["O", 0.1472, 0.5353, 0.7636], ["O", 0.5404, 0.9172, 0.4956], ["O", 0.1227, 0.2184, 0.3946], ["O", 0.6747, 0.8997, 0.3085], ["Hf", 0.3442, 0.1456, 0.0027], ["O", 0.9762, 0.8436, 0.9075], ["O", 0.3696, 0.7773, 0.8886], ["Y", 0.9777, 0.8735, 0.5812], ["Y", 0.2448, 0.9365, 0.7989], ["O", 0.4399, 0.505, 0.1781]]}, "run_times": ["r²SCAN and HSE06 on the channel in our DFT code, 2 runs (3 to 12 atoms): 10 to 58 s each on 16 vCPUs (AMD EPYC).", "melt, quench and vibrations of the glass with PET-MAD, 6 runs (98 atoms): 1,055 to 2,148 s each on 4 vCPUs (AMD EPYC, Intel Xeon).", "r²SCAN relaxation of the glass in our DFT code, 6 runs (98 atoms): 150 to 453 s each on 16 vCPUs (AMD EPYC, Intel Xeon).", "levels of the glass in our DFT code, once with HSE06 and twice with dielectric-dependent PBE0, 6 runs (98 atoms): 297 to 705 s each on 16 vCPUs (AMD EPYC, Intel Xeon).", "melt and quench of the film with PET-MAD, 16 runs (126 atoms): 687 to 2,467 s each on 4 vCPUs (AMD EPYC, Intel Xeon).", "relaxation of the sheet on the film with PET-MAD and D3, 16 runs (162 atoms): 299 to 613 s each on 4 vCPUs (AMD EPYC, Intel Xeon).", "r²SCAN+rVV10 relaxation of the stack in our DFT code, 16 runs (162 atoms): 86 to 252 s each on 16 vCPUs (AMD EPYC, Intel Xeon)."]}